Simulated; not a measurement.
{"formula": "CsNpTaO6", "space_group": "Imma", "property": "relaxed structure and formation energy", "method": {"name": "r²SCAN", "program": "dft", "known_error": "On compounds of Pa to Cm in our tests, with or without rVV10, it missed over 50 measured formation enthalpies by 0.07 to 0.08 eV per atom and 147 volumes by 2.2% on average."}, "notes": ["A learned potential took the relaxation's first steps, and DFT finished it. No distortion of lower symmetry was looked for, except any that an order of spins or orbitals brings, so the crystal may be unstable against one.", "The values with spin–orbit coupling rest on a further run, with no atom moved and the spins started along c. All the others leave it out. With Pa to Cm we haven't tested the coupling's effect on the formation energy against measurement, and it can differ much between functionals and between programs.", "The hull is built from a list of measured and predicted phases of these elements, in the same method. Most of those were relaxed by a learned potential and then loosely by DFT, which in a few left the potential's cell as it was.", "In our tests the cohesive energies of 22 transition metals missed by 0.4 eV per atom on average, and a compound carries its elements' errors in proportion.", "In our tests the cohesive energies of Th to Cm missed by up to 1 eV per atom.", "A label such as O1 counts that element's sites, in the structure's order.", "The formation energy is relative to bcc Cs, α-Np, bcc Ta and O₂ molecules.", "Our list of phases has no other structure of this formula, so none was compared.", "A partly filled 5f shell has several states in r²SCAN, and a calculation can end in one that is up to 0.1 eV per atom above the lowest, with another gap and another ranking of the magnetic orders.", "The moments on neptunium are the spins alone, without the orbital moment, which opposes the spin and is usually as large or larger. The real moments on neptunium, and their order, may be quite different, or they may vanish.", "Neptunium has no stable isotope, so this crystal is radioactive.", "Its gap is called direct or indirect in the zone of the magnetic cell, which is twice as large as the crystal's primitive cell and folds its bands. r²SCAN puts the filled 5f levels of neptunium too high and the empty ones too low, so the real gap may be much wider than r²SCAN's, as it was by 1.5 to 2 eV in our tests of three dioxides.", "With spin–orbit coupling a gap in r²SCAN is usually too narrow, so it needn't be nearer the real one than the gap without.", "r²SCAN can choose the wrong magnetic order, or give one to a crystal that really has none."], "caution": "Some of these results are doubtful; see the notes after them.", "values": {"formation_energy_eV_per_atom": -2.978, "energy_above_hull_meV_per_atom": 0, "cohesive_energy_eV_per_atom": 6.32, "band_gap_eV": 1.91, "gap_is_direct": true, "least_direct_gap_eV": 1.91, "density_g_per_cm3": 6.94, "volume_Å3_per_atom": 17.21, "magnetic_order": "antiferromagnetic", "kind_of_order_is_decided_in_this_method": true, "net_moment_μB_per_formula_unit": 0.0, "formation_energy_with_spin_orbit_eV_per_atom": -3.01, "band_gap_with_spin_orbit_eV": 1.59, "dimensions_of_bonding": 3, "is_polar": false, "nearest_neighbours_Å": {"Ta–O": 1.95, "Np–O": 2.04, "Cs–O": 3.32}, "neighbours": {"Cs": "12 O at 3.32 to 3.74 Å [6 more O at 3.98 Å]", "Np": "6 O (4 at 2.04 and 2 at 2.10 Å) [NpO₆ octahedron]", "Ta": "6 O (2 at 1.95 and 4 at 1.99 Å) [TaO₆ octahedron]", "O1": "2 Ta at 1.95 Å (144° apart) and 1 Cs at 3.32 Å", "O2": "2 Np at 2.10 Å (136° apart) and 3 Cs (1 at 3.33 and 2 at 3.74 Å)", "O3": "1 Ta at 1.99 Å, 1 Np at 2.04 Å and 2 Cs at 3.36 and 3.72 Å"}, "shortest_distances_of_other_pairs_Å": {"Ta–Ta": 3.72, "Np–Ta": 3.8, "Np–Np": 3.89}, "lowest_mixture_of_other_formulas": [{"formula": "Cs2Np2O7", "space_group": "Pbam", "share_of_atoms": 0.425, "formation_energy_eV_per_atom": -2.848, "structure_is_by_analogy": true}, {"formula": "NpTa3O10", "space_group": "Fddd", "share_of_atoms": 0.271, "formation_energy_eV_per_atom": -3.186, "structure_is_by_analogy": true}, {"formula": "Cs4Ta11O30", "space_group": "R-3m", "share_of_atoms": 0.217, "formation_energy_eV_per_atom": -3.003, "structure_is_by_analogy": true}, {"formula": "CsNpO4", "space_group": "P2_1/c", "share_of_atoms": 0.087, "formation_energy_eV_per_atom": -2.639, "structure_is_by_analogy": true}], "energy_above_that_mixture_meV_per_atom": -23}, "structure": {"cell": {"a": 7.433, "b": 7.784, "c": 10.707}, "sites": [["Cs", "4e", 0, 0.25, 0.6159], ["Np", "4a", 0, 0, 0], ["Ta", "4c", 0.25, 0.25, 0.25], ["O", "4e", 0, 0.25, 0.306], ["O", "4e", 0, 0.25, 0.9267], ["O", "16j", 0.194, 0.0674, 0.1254]], "relaxed_in": "r²SCAN", "before_relaxation": {"source": "a calculated one from the Alexandria database", "space_group": "Imma", "cell": {"a": 7.504, "b": 7.853, "c": 10.82}, "sites": [["Cs", "4e", 0, 0.25, 0.6176], ["Np", "4a", 0, 0, 0], ["Ta", "4c", 0.25, 0.25, 0.25], ["O", "4e", 0, 0.25, 0.306], ["O", "4e", 0, 0.25, 0.9278], ["O", "16j", 0.1929, 0.0674, 0.1256]]}}, "notes_on_the_results": {"notes": ["Through its 6 O, Np shares corners with 2 Np (Np–O–Np 136°) and 4 Ta. Through its 6 O, Ta shares corners with 4 Np and 2 Ta (Ta–O–Ta 144°). That count leaves out Cs.", "The relaxed crystal is itself among the listed phases, one from Alexandria.", "Its band edges weren't searched for again with spin–orbit coupling, so its gap with that may be too wide."]}, "run_times": {"relaxation_and_ground_state": ["The learned potential PET-OMat, first guess at the structure, which DFT may not use (18 atoms): 12 s on 4 vCPUs (AMD EPYC).", "r²SCAN single point, 7 runs: from 15 s (18 atoms, 3×3×3 k-mesh, light settings) to 71 s (36 atoms, 16 k-points, spin-polarised, light settings) on 4 vCPUs (Intel Xeon), summing to 5.2 min.", "r²SCAN single point, 15 runs (spin-polarised): from 13 s to 67 s (both of those: 36 atoms, 16 k-points, light settings) on 16 vCPUs, summing to 9.3 min.", "r²SCAN relaxation (18 atoms, 3×3×3 k-mesh, spin-polarised, 5 steps): 30 s on 16 vCPUs (AMD EPYC).", "r²SCAN single point with band energies, 3 runs (36 atoms, spin-polarised): from 17 s (18 k-points, bands at 12 k-points) to 67 s (64 k-points, bands at 25 k-points) on 16 vCPUs, summing to 2.2 min.", "r²SCAN+SOC single point with band energies (36 atoms, 18 k-points, bands at 12 k-points): 3.9 min on 16 vCPUs (AMD EPYC).", "Together these used 4.6 vCPU-hours."]}}